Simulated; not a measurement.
{"formula": "FePd5", "space_group": "P-62m", "property": "magnetocrystalline anisotropy and orbital moments", "method": {"name": "r²SCAN with spin–orbit coupling, in the projected form, by second variation, summed by tetrahedra", "program": "dft", "known_error": "On 20 ferromagnetic metals in our tests, given their measured structures and orders, it had the measured easy direction for 16 and the anisotropy constant within a factor of two for 10, but another order can reverse its sign. r²SCAN has no unique form for spins that can tilt. On 60 random magnets with small cells, in the DFT code but with smearing, older PAW data and coarser k-meshes, the spin–orbit part in its multicollinear form, which we trust less, differed from the projected form's by a median of 21%, and had the other sign for 6. In the projected form, second variation came within 10% of self-consistent runs for 56 of the 58 of those that had both."}, "notes": ["The anisotropy is for 0 K, and includes the dipolar energy. We haven't tested the orbital moments against measurements.", "An element's sites are numbered as they come in the structure.", "The remaining notes are on the crystal's structure and ground state.", "r²SCAN puts the magnetic metals Cr, Fe and Co too low in energy beside many of their compounds, so one that has been made can seem unstable, most of all where that element is among its competing phases.", "r²SCAN can give a metal moments that are too large, or that the real one lacks, and can choose the wrong order."], "structure": {"cell": {"a": 4.758, "c": 4.468}, "sites": [["Fe", "1a", 0, 0, 0], ["Pd", "2c", "1/3", "2/3", 0], ["Pd", "3g", 0.329, 0, 0.5]], "relaxed_in": "r²SCAN", "starting_structure": "a calculated one from the Alexandria database"}, "values": {"anisotropy_constant_MJ_per_m3": -0.89, "anisotropy_energy_meV_per_magnetic_atom": -0.49, "easy_plane_at_right_angles_to": "c", "direction_is_clear_of_the_k_point_error": true, "field_that_turns_it_out_of_the_plane_T": 3.4, "spin_magnetisation_T": 0.67, "orbital_moments_μB": {"spins along c": {"Fe": 0.065, "Pd1": 0.028, "Pd2": 0.036}, "spins along a": {"Fe": 0.062, "Pd1": 0.031, "Pd2": 0.038}}}, "ground_state": {"method": "r²SCAN", "program": "dft", "energy_above_hull_meV_per_atom": 28, "magnetic_order": "ferromagnetic"}, "notes_on_the_results": {"notes": ["Spin–orbit coupling is added to the collinear state by second variation. In r²SCAN the spin moments within atomic spheres are Fe 3.60, Pd1 0.29, Pd2 0.34 μB. The magnetic atoms are taken to be those of Fe.", "The spins lie in the plane at right angles to c. Along c they cost 0.49 meV per magnetic atom more, so K = −0.89 MJ/m³, to within about 0.15 from the k-points and how they are summed.", "In meV per magnetic atom, the energy along a less that along c is made of −0.328 from spin–orbit coupling in second variation with smearing, −0.161 from removing the smearing and +0.002 from the dipolar fields between the atoms (without a sample's shape). Half the change in each element's spin–orbit energy is Fe +0.034, Pd −0.405. That splits what two elements cause together equally between them, and would add up to the first part if second order were exact.", "Orbital moments are means over a site's atoms, projected on orthogonalised (Löwdin) atomic orbitals, in second variation, and positive where parallel to the atom's spin.", "As a magnet it has no easy axis, and so no magnetic hardness.", "The dipolar part is summed over the spin density of the run without spin–orbit coupling. It leaves out each atom's field on itself, taking an atom to be all the points that lie nearest to it.", "In its projected form, r²SCAN sees the spin density only along the direction that is being tested, so a tilt of the spins away from that direction has no exchange field.", "The finest k-mesh has 15,552 points. The directions' energies are summed on it by tetrahedra, which have no smearing but converge more slowly with the k-mesh. The density, the spin and orbital moments and the elements' shares have a Gaussian smearing of 0.1 eV. The PAW data and the cutoff, of 561 eV, are the defaults of the DFT code.", "The remaining notes are on the crystal's structure and ground state.", "The crystal lies 28 meV per atom above another structure of this formula, one from Alexandria in space group Cmmm."]}, "run_times": {"this_property": ["r²SCAN single point (6 atoms, 576 k-points, spin-polarised): 20 s on 4 vCPUs (Intel Xeon).", "NumPy and SciPy, dipolar sum over the spin density: 3 s on 4 vCPUs (Intel Xeon).", "r²SCAN single point with force-theorem magnetic anisotropy, continued from the converged state, 2 runs (6 atoms, 576 k-points, spin-polarised): 2.5 min (4,608-point k-mesh for the non-self-consistent bands) and 4.7 min (15,552-point k-mesh for the non-self-consistent bands) on 4 vCPUs (Intel Xeon).", "Together these used 30 vCPU-minutes."]}}